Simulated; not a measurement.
{"formula": "FeNi5Pd12", "space_group": "Cmmm", "property": "electric field gradients and quadrupole couplings", "method": {"name": "r²SCAN", "program": "our DFT code", "known_error": "In our tests on 74 crystals, none a known magnet or with a U, 83 quadrupole couplings lay typically 10% from the measured ones, but small ones can be far off, and in four salts with nearly degenerate d orbitals Fe's Mössbauer splittings were mostly 1.6 to 3 times too large."}, "notes": ["The gradients are for atoms at rest. Vzz is the tensor's principal value of largest size. A coupling is the size of eQVzz/h, for the isotope's tabulated quadrupole moment Q (Stone, IAEA, INDC(NDS)-0833, 2021). A site's number counts its element's sites in the structure's order.", "The gradients are those of the magnetic state, whose order, uneven filling of the orbitals or slight distortion can give a site a gradient or an asymmetry that the structure's symmetry forbids. Where it makes a site's atoms differ, the largest is given. An NQR line leaves out the hyperfine field of that order, which would split it.", "The remaining notes are on the crystal's structure and ground state.", "r²SCAN puts the magnetic metals Cr, Fe and Co too low in energy beside many of their compounds, so one that has been made can seem unstable, most of all where that element is among its competing phases.", "r²SCAN can give a metal moments that are too large, or that the real one lacks, and can choose the wrong order."], "caution": "Some of these results are doubtful; see the notes after them.", "structure": {"cell": {"a": 10.936, "b": 11.625, "c": 3.877}, "sites": [["Fe", "2a", 0, 0, 0], ["Ni", "2c", 0.5, 0, 0.5], ["Ni", "4i", 0, 0.3322, 0], ["Ni", "4j", 0, 0.1654, 0.5], ["Pd", "4g", 0.3457, 0, 0], ["Pd", "4h", 0.1588, 0, 0.5], ["Pd", "8p", 0.1572, 0.1664, 0], ["Pd", "8q", 0.1558, 0.333, 0.5]], "relaxed_in": "r²SCAN", "starting_structure": "a calculated one from the Alexandria database"}, "values": {"sites": {"Fe": {"Vzz_1e21_V_per_m2": -1.31, "asymmetry": 0.24}, "Ni1": {"Vzz_1e21_V_per_m2": 5.79, "asymmetry": 0.08, "Vzz_axis": "along a", "isotope": "61Ni", "quadrupole_coupling_size_MHz": 22.7, "highest_NQR_line_MHz": 11.3}, "Ni2": {"Vzz_1e21_V_per_m2": 4.94, "asymmetry": 0.01, "Vzz_axis": "along a", "isotope": "61Ni", "quadrupole_coupling_size_MHz": 19.4, "highest_NQR_line_MHz": 9.68}, "Ni3": {"Vzz_1e21_V_per_m2": 3.99, "asymmetry": 0.22, "Vzz_axis": "along a", "isotope": "61Ni", "quadrupole_coupling_size_MHz": 15.6, "highest_NQR_line_MHz": 7.87}, "Pd1": {"Vzz_1e21_V_per_m2": 0.25, "asymmetry": 0.22, "isotope": "105Pd", "quadrupole_coupling_size_MHz": 4.0, "highest_NQR_line_MHz": 1.19}, "Pd2": {"Vzz_1e21_V_per_m2": 1.51, "asymmetry": 0.09, "isotope": "105Pd", "quadrupole_coupling_size_MHz": 24.2, "highest_NQR_line_MHz": 7.24}, "Pd3": {"Vzz_1e21_V_per_m2": 1.48, "asymmetry": 0.01, "isotope": "105Pd", "quadrupole_coupling_size_MHz": 23.6, "highest_NQR_line_MHz": 7.08}, "Pd4": {"Vzz_1e21_V_per_m2": 0.73, "asymmetry": 0.19, "isotope": "105Pd", "quadrupole_coupling_size_MHz": 11.7, "highest_NQR_line_MHz": 3.48}}}, "ground_state": {"method": "r²SCAN", "program": "our DFT code", "energy_above_hull_meV_per_atom": 2, "magnetic_order": "ferromagnetic"}, "notes_on_the_results": {"notes": ["By Löwdin's projections, Ni1's d orbitals hold 8.68 electrons, and dxy + dx²−y² − (dxz + dyz)/2 − dz² is +0.20, with z along the axis of Vzz; Ni2's d orbitals hold 8.69 electrons, and dxy + dx²−y² − (dxz + dyz)/2 − dz² is +0.18, with z along the axis of Vzz; Ni3's d orbitals hold 8.71 electrons, and dxy + dx²−y² − (dxz + dyz)/2 − dz² is +0.16, with z along the axis of Vzz. These counts move charge from anions to cations, so they compare only between sites with like neighbours, and to about 0.03 electron. A positive imbalance makes Vzz more positive, but uneven p orbitals, which aren't counted, often outweigh it.", "The gradient at Pd1, Pd2, Pd3 and Pd4 is what is left of large parts that cancel. In our repeats of gradients over 0.3 × 10²¹ V/m² that passed our other checks, our DFT code's and VASP's sizes differed by over a quarter at 3 of 36 sites of Pd and 12 of 55 of Pt.", "The gradient at Ni1, Ni2 and Ni3 is less sure than the known error says. In our repeats of gradients over 0.3 × 10²¹ V/m² that passed our other checks, our DFT code's and VASP's sizes differed by over a quarter at 17 of 48 sites of Ni and 12 of 44 of Ir, against 4% of all others.", "At Fe, Pd1, Pd2, Pd3 and Pd4, a coarser mesh of k-points may change the gradient by up to a quarter, or by 0.04 × 10²¹ V/m² where it is small."]}, "run_times": {"this_property": ["Our DFT code, r²SCAN single point with electric field gradients, 2 runs (18 atoms, spin-polarised): 65 s (350 k-points) and 1.9 min (768 k-points) on 16 vCPUs (AMD EPYC).", "Our DFT code, r²SCAN single point (18 atoms, 900 k-points, spin-polarised): 5.3 min on 16 vCPUs (Intel Xeon).", "Together these used 2.2 vCPU-hours."]}}